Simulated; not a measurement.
{"formula": "Ta3V", "space_group": "Cmcm", "property": "electric field gradients and quadrupole couplings", "method": {"name": "r²SCAN", "program": "dft", "known_error": "In our tests on 74 crystals, none a known magnet or with a U, 83 quadrupole couplings lay typically 10% from the measured ones, but small ones can be far off, and in four salts with nearly degenerate d orbitals Fe's Mössbauer splittings were mostly 1.6 to 3 times too large."}, "notes": ["The gradients are for atoms at rest. Vzz is the tensor's principal value of largest size. A coupling is the size of eQVzz/h, for the isotope's tabulated quadrupole moment Q (Stone, IAEA, INDC(NDS)-0833, 2021). A site's number counts its element's sites in the structure's order.", "Spin–orbit coupling is left out, which can move the gradients at and beside Ta. In our tests it moved some heavy elements' by next to nothing, and Bi's in Bi₂Se₃ by over half.", "The remaining notes are on the crystal's structure and ground state.", "r²SCAN can give a metal moments that are too large, or that the real one lacks, and can choose the wrong order."], "caution": "Some of these results are doubtful; see the notes after them.", "structure": {"cell": {"a": 6.485, "b": 9.238, "c": 4.59}, "sites": [["Ta", "4c", 0, 0.1254, 0.25], ["Ta", "8g", 0.2438, 0.3761, 0.25], ["V", "4c", 0, 0.6256, 0.25]], "relaxed_in": "r²SCAN", "starting_structure": "a calculated one from the Alexandria database"}, "values": {"sites": {"Ta1": {"Vzz_1e21_V_per_m2": -2.03, "asymmetry": 0.16, "isotope": "181Ta", "quadrupole_coupling_size_MHz": 156, "highest_NQR_line_MHz": 33.3}, "Ta2": {"Vzz_1e21_V_per_m2": -4.5, "asymmetry": 0.87, "isotope": "181Ta", "quadrupole_coupling_size_MHz": 345, "highest_NQR_line_MHz": 67.9}, "V": {"Vzz_1e21_V_per_m2": 0.25, "asymmetry": 0.84, "Vzz_axis": "along b", "isotope": "51V", "quadrupole_coupling_size_MHz": 0.316, "highest_NQR_line_MHz": 0.063}}}, "ground_state": {"method": "r²SCAN", "program": "dft", "energy_above_hull_meV_per_atom": 74, "magnetic_order": "antiferromagnetic"}, "notes_on_the_results": {"notes": ["At V, a coarser mesh of k-points changes the gradient by 8%.", "By Löwdin's projections, V's d orbitals hold 3.85 electrons, and dxy + dx²−y² − (dxz + dyz)/2 − dz² is +0.01, with z along the axis of Vzz. These counts move charge from anions to cations, so they compare only between sites with like neighbours, and to about 0.03 electron. A positive imbalance makes Vzz more positive, but uneven p orbitals, which aren't counted, often outweigh it.", "At Ta1 and Ta2, a coarser mesh of k-points may change the gradient by up to a quarter, or by 0.04 × 10²¹ V/m² where it is small.", "The gradients are those of the magnetic state, whose order, uneven filling of the orbitals or slight distortion can give a site a gradient or an asymmetry that the structure's symmetry forbids. Where it makes a site's atoms differ, the largest is given. Vzz runs from −4.50 to −1.39 at Ta2. An NQR line leaves out the hyperfine field of that order, which would split it.", "Where the asymmetry is near 1, Vzz's sign and axis say little.", "The remaining notes are on the crystal's structure and ground state.", "In its magnetic order, a distortion strains the crystal by up to 0.3% and shifts atoms by up to 0.01 Å, which is averaged out in the structure that is given."]}, "run_times": {"this_property": ["r²SCAN single point with electric field gradients, 2 runs (16 atoms, spin-polarised): 1.7 min (336 k-points) and 3.5 min (704 k-points) on 16 vCPUs (Intel Xeon).", "r²SCAN single point (16 atoms, 336 k-points, spin-polarised): 2.1 min on 16 vCPUs (Intel Xeon).", "Together these used 1.9 vCPU-hours."]}}